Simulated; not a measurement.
{"formula": "La2Se2S", "space_group": "Cmc2_1", "property": "surface energy and band edges", "of": {"face": "(1 0 0)", "termination": "La2Se2S, with La2Se2S at 2.14 Å beneath it as cut"}, "method": {"name": "r²SCAN+rVV10 on a slab, with HSE06 for the band edges that are marked so", "program": "dft", "known_error": "In our tests on ten faces, ionisation energies were on average 0.4 eV off in HSE06 and 0.8 in r²SCAN, and up to 1.1 and 1.7 too low (MgO), and seven faces' affinities 0.3 and 0.4 eV off on average, and up to 0.9 and 1.2; the surface energy is untested."}, "notes": ["The cut breaks 12.3 La–Se (3.03 to 3.26 Å) and 3.1 La–S (2.80 Å) bonds per nm², for the two new faces together.", "The slab is bare and stoichiometric. A learned potential (PET-OMat) chose its cut and starting positions, from which r²SCAN+rVV10 relaxed it, with its middle held. A reconstruction may have been missed.", "The remaining notes are on the crystal's structure and ground state.", "The gap in r²SCAN+rVV10 is typically 20 to 30% too narrow, by our tests."], "caution": "Some of these results are doubtful; see the notes after them.", "structure": {"cell": {"a": 4.279, "b": 17.675, "c": 7.38}, "sites": [["La", "4a", 0, 0.0532, 0], ["La", "4a", 0, 0.3154, 0.029], ["Se", "4a", 0, 0.3082, 0.4695], ["Se", "4a", 0, 0.4671, 0.2047], ["S", "4a", 0, 0.1095, 0.3643]], "relaxed_in": "r²SCAN+rVV10", "starting_structure": "a calculated one from the Alexandria database", "slab": {"atoms": 80, "thickness_A": 17.1, "surface_cell": {"a": 7.38, "b": 17.67, "gamma": 90.0}}}, "values": {"surface_energy_J_per_m2": 0.89, "ionisation_energy_eV": 4.2, "electron_affinity_eV": 3.01, "ionisation_energy_hse06_eV": 4.4, "electron_affinity_hse06_eV": 2.86, "gap_at_face_eV": 1.19, "tensile_surface_stress_averaged_over_directions_N_per_m": 0.1, "outer_atoms_move_out_from_slab_middle_A": {"La": {"least": -0.25, "greatest": 0.17}, "S": 0.55, "Se": {"least": -0.29, "greatest": 0.25}}}, "ground_state": {"method": "r²SCAN+rVV10", "program": "dft", "energy_above_hull_meV_per_atom": 80, "magnetic_order": "none"}, "notes_on_the_results": {"notes": ["Relaxing forms new La–Se bonds of 3.02 Å in place of severed ones.", "It moves La atoms by up to 1.0 Å, so the values are of a face that has rearranged, and may no longer end as it was cut."]}, "run_times": {"this_property": ["The learned potential PET-OMat, first guess at the structure, which DFT may not use (10 atoms): 8 s on 4 vCPUs (AMD EPYC).", "The learned potential PET-OMat, screening and relaxations of candidate slabs, 4 runs (at most 128 atoms): from 30 s (1 face) to 5.4 min (13 faces) on 16 vCPUs, summing to 9.6 min.", "r²SCAN+rVV10 single point, 7 runs (cell with vacuum): from 16 s (30 atoms, 15 k-points) to 87 s (80 atoms, 6 k-points) on 16 vCPUs (Intel Xeon), summing to 7.0 min.", "r²SCAN+rVV10 single point, 8 runs: from 15 s (10 atoms, 45 k-points) to 80 s (50 atoms, 2 k-points, cell with vacuum) on 4 vCPUs (Intel Xeon), summing to 4.3 min.", "r²SCAN+rVV10 relaxation in a fixed cell, 5 runs (cell with vacuum): from 19 s (20 atoms, 12 k-points, 5 steps) to 1.8 min (60 atoms, 4 k-points, 7 steps) on 16 vCPUs (Intel Xeon), summing to 6.0 min.", "r²SCAN+rVV10 single point with band energies, 2 runs (cell with vacuum): 2.6 min (30 atoms, 15 k-points, bands at 26 k-points) and 9.9 min (80 atoms, 6 k-points, bands at 14 k-points) on 16 vCPUs (Intel Xeon).", "r²SCAN+rVV10 single point with band energies, 2 runs (10 atoms, bands at 1 k-point): 10 s (36 k-points) and 17 s (80 k-points) on 4 vCPUs (Intel Xeon).", "HSE06 single point (10 atoms, 80 k-points): 30 s on 16 vCPUs (AMD EPYC).", "HSE06 single point, 2 runs (cell with vacuum): 63 s (20 atoms, 6 k-points) and 88 s (50 atoms, 2 k-points) on 16 vCPUs (Intel Xeon).", "Together these used 11 vCPU-hours.", "These runs were for 5 cuts of its faces together."]}}